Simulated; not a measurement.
{"formula": "LaMg4", "space_group": "Immm", "property": "Bader charges", "method": {"name": "r²SCAN, with Bader's analysis of the density", "program": "our DFT code", "known_error": "In our tests on over 100 crystals, our DFT code's and VASP's mean charges of an element differed by 0.01 e in the median, and by about 0.3 e at most, in perchlorates, where our DFT code's match a calculation with all the electrons."}, "notes": ["Sites are numbered by element in the order of the structure's list, and are given only where an element's atoms differ by 0.05 e or more.", "A Bader charge is not an oxidation state: in a salt it's usually smaller, and in an alloy it also counts how the atoms share the space.", "Our own script averages the atoms' charges, and gives any maximum of the density on a bond between two like atoms of a non-metal or metalloid to those atoms.", "Electrons between the atoms, as in an electride, count as an atom's unless the density has a maximum there."], "structure": {"cell": {"a": 3.462, "b": 5.233, "c": 14.559}, "sites": [["La", "2a", 0, 0, 0], ["Mg", "4i", 0, 0, 0.3962], ["Mg", "4j", 0.5, 0, 0.2182]], "relaxed_in": "r²SCAN", "starting_structure": "a calculated one from the Alexandria database"}, "values": {"mean_charges_e": {"La": 0.56, "Mg": -0.07}, "charges_of_unlike_sites_e": {"Mg1": -0.25, "Mg2": 0.11}, "mean_basin_volumes_Å3": {"La": 31.6, "Mg": 24.4}, "electrons_outside_the_atoms_per_formula_unit": 0.27}, "ground_state": {"method": "r²SCAN", "program": "our DFT code", "energy_above_hull_meV_per_atom": 69, "magnetic_order": "none"}, "notes_on_the_results": {"notes": ["The density has maxima away from the nuclei, whose 0.27 electrons per formula unit belong to no atom."]}, "run_times": {"this_property": ["Our DFT code, r²SCAN single point with Bader charges (5 atoms, 768 k-points): 16 s on 4 vCPUs (AMD EPYC)."]}}